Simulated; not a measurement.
{"formula": "In2F3", "space_group": "C2/m", "property": "lattice thermal conductivity", "of": {"temperature_K": 600}, "method": {"name": "the phonons' Boltzmann equation with three-phonon, four-phonon and isotope scattering, and wave-like tunnelling between branches, on forces from r²SCAN", "program": "The DFT code, phono3py 4.13 and FourPhonon 1.3, with our own scripts for the force constants", "known_error": "In our tests near 300 K, some in PBEsol, crystals that were too anharmonic for this method or had imaginary modes came out at 0.3 to 4 times the measured value."}, "notes": ["An element's sites are numbered in the order in which the structure lists them.", "Wavevectors q are in the reciprocal axes of the conventional cell.", "The remaining notes are on the crystal's structure and ground state.", "The gap of a halide in r²SCAN is typically 25 to 35% too narrow, by our tests."], "caution": "Some of these results are doubtful; see the notes after them.", "structure": {"cell": {"a": 15.227, "b": 4.276, "c": 5.999, "beta": 112.8}, "sites": [["In", "4i", 0.0349, 0, 0.2507], ["In", "4i", 0.2676, 0, 0.7979], ["F", "4i", 0.0874, 0, 0.6434], ["F", "4i", 0.1932, 0, 0.377], ["F", "4i", 0.438, 0, 0.6792]], "relaxed_in": "r²SCAN", "starting_structure": "a calculated one from the Alexandria database"}, "values": {"conductivity_W_per_m_K": null}, "ground_state": {"method": "r²SCAN", "program": "dft", "energy_above_hull_meV_per_atom": 1, "magnetic_order": "none"}, "notes_on_the_results": {"notes": ["The conductivity isn't settled, since in displacements as large as thermal motion's at 600 K the cubic forces are 33.3% of the harmonic ones, and we trust force constants of the lattice at rest only up to 30%. The fitted force constants give no imaginary phonon.", "Its phonons' widths are on average 28.9% of their frequencies, counting none as over 100%, where we trust this perturbation theory only up to 8%. Without four-phonon scattering, whose calculated rates are unsure once they are so high, the mean width would be 15.2%. The solution itself came to 0.67 W/(m K), as a mean over directions. That and the figures below may be far off, and count as no values. In our tests, crystals that were too anharmonic mostly came out at 0.4 to 0.9 times their measured conductivities, but CuI at 4 times. The force constants were fitted to the forces in 142 randomly displaced supercells, with Born charges found by perturbation theory with r²SCAN.", "By direction, the solution came to 0.55 W/(m K) along a, 0.79 along b and 0.69 along c, and its principal values are 0.53, 0.69 and 0.79. The lowest lies 4° from the normal to b and c.", "The heat capacity is 2.25 MJ/(m³ K). In displacements as large as classical thermal motion's, the cubic forces are 33% of the harmonic ones. The strongest bonds set that figure, which says little of a loosely held atom. Over all the modes, most of which carry little heat, the phonons' widths are on average 28.9% of their frequencies, and would be 15.2% without four-phonon scattering. Four-phonon collisions make 40% of the scattering of those that carry the heat.", "Half of the heat is carried by phonons below 43 cm⁻¹, and nine tenths below 248, in a spectrum that reaches 468. Half is carried by free paths of over 0.95 nm, in modes that hold 2.0% of the heat capacity. Half is carried by phonons that are faster than 1.6 km/s, and half by those that live longer than 0.69 ps. These medians follow whichever modes still carry the heat, so more scattering can raise them.", "By frequency, in steps of 50 cm⁻¹ from zero, the shares of the heat are 53, 17, 8, 8, 5, 4 and 4%, with 2% above 350. By branch, counted from the lowest at each wavevector, the first 6 carry 19, 19, 15, 2, 3 and 2%, and the other 24 together 40%.", "These are the 8 modes with the largest shares of the heat on this mesh of 990 wavevectors, each with its number of equivalent wavevectors, its frequency, speed and lifetime, and their joint share: branch 1 at q = (0, 0, 1/11), ×2, 9 cm⁻¹, 1.6 km/s, 36 ps, 3.0%; branch 1 at q = (0, 1/15, 0), ×2, 9 cm⁻¹, 1.6 km/s, 36 ps, 2.9%; branch 2 at q = (0, 0, 1/11), ×2, 10 cm⁻¹, 1.8 km/s, 22 ps, 2.3%; branch 3 at q = (0, 1/15, 0), ×2, 22 cm⁻¹, 3.9 km/s, 4.4 ps, 2.0%; branch 3 at q = (0, 1/15, 1/11), ×4, 27 cm⁻¹, 3.6 km/s, 2.6 ps, 1.9%; branch 1 at q = (0, 1/15, 1/11), ×4, 13 cm⁻¹, 1.6 km/s, 10 ps, 1.5%; branch 2 at q = (0, 1/15, 0), ×2, 10 cm⁻¹, 1.9 km/s, 13 ps, 1.4%; branch 2 at q = (1/3, 0, 0), ×2, 13 cm⁻¹, 1.6 km/s, 12 ps, 1.4%. The modes nearest Γ also stand for the longer waves that the mesh misses, so their shares, and those of the lowest frequencies, depend on the mesh. The four-phonon rates are sampled at random, so the lifetime and share of a mode that is scattered mostly that way can be far off.", "It would be 29% higher without four-phonon scattering, the same with one isotope of each element, and the same by relaxation times. Tunnelling between modes gives 65% of it, or 0.44 W/(m K), which is left out of the shares of the heat above. Our own correction for the longest sound waves, which phono3py's mesh samples poorly, gives 4% of the conductivity. In grains of 100 nm, whose walls scatter every phonon, it is 0.65 W/(m K), or 97% as much. That includes 0.44 W/(m K) of tunnelling, which was calculated again with the walls' scattering added to the modes' widths. Of the heat in those grains, tunnelling aside, half is carried below 52 cm⁻¹ and nine tenths below 260, and the lowest three branches carry 50%. With tunnelling, the conductivity within such a grain is 0.54 W/(m K) along a, 0.77 along b and 0.67 along c. Tunnelling isn't calculated again for the mean values without four-phonon scattering and with one isotope of each element, but is held at 0.44 W/(m K).", "By the fitted force constants, the lowest optical mode at Γ is 46 cm⁻¹, with 75% of its kinetic energy on In (53% on In2 and 22% on In1) and 25% on F (20% on F3); and the lowest mode of the waves that double the cell, at q = (1, 0, 1/2), is 33 cm⁻¹, with 85% of its kinetic energy on In (48% on In2 and 37% on In1) and 15% on F. Under 40 cm⁻¹ the fit can be off by tens of cm⁻¹, and can hide a weak instability. A mode can be low because its atoms are heavy, so these shares needn't show which atom is held most loosely.", "At 600 K its phonons are strongly damped. Heat then also shifts their frequencies, which is left out, and can change the value by a third or more.", "A separate calculation of its harmonic spectrum, by frozen waves, found no imaginary mode at its own wavevectors."]}, "run_times": {"this_property": ["Drawing of randomly displaced supercells: 1 s on 4 vCPUs (AMD EPYC).", "r²SCAN single point, 86 runs: from 7 s (40 atoms, 12 k-points) to 20 s (50 atoms, 24 k-points) on 16 vCPUs (AMD EPYC), summing to 14 min.", "r²SCAN single point, 60 runs: from 10 s (30 atoms, 8 k-points) to 31 s (40 atoms, 2×2×2 k-mesh) on 4 vCPUs (AMD EPYC), summing to 19 min.", "r²SCAN DFPT permittivity and Born charges with their ground state (10 atoms, 100 k-points, further k-points of its own for the field's response): 26 s on 16 vCPUs (AMD EPYC).", "phono3py and FourPhonon, phonon Boltzmann transport with three-phonon scattering and randomly sampled four-phonon processes, after a fit of force constants to given forces (10 atoms, 990 three-phonon q-points): 5.4 min on 16 vCPUs (Intel Xeon).", "Together these used 6.7 vCPU-hours."]}}